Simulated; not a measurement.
{"formula": "LaIr2Si2N", "space_group": "I4/mmm", "property": "optical response and colour of a metal", "method": {"name": "r²SCAN", "program": "dft", "known_error": "In our tests on 21 metals, its reflectance near 633 nm missed the measured one by 4 percentage points in the median, but by 19 to 28 in copper, TiN and AuAl₂, and in an earlier test by 38 in VN."}, "notes": ["The spectrum is that of independent particles, without local fields or spin–orbit coupling. The free electrons' damping isn't calculated, but taken as 0.1 eV. The transitions between bands are smeared by 0.1 eV, and their lifetimes, which would smooth peaks and dips, are left out.", "A reflectance is a flat surface's at normal incidence, and the colour is that of its mirror reflection in daylight. They and ε are means over polarisations. The film is free-standing and has that mean ε, and the sunlight is AM1.5G. The sphere is far smaller than the wavelength, and a value for a range is a mean over photon energy.", "r²SCAN misplaces the f levels of La, so the transitions from or to them are unreliable.", "The lowest plasmon is taken as the first energy at which ε₁ rises through zero with an ε₂ under 2, or under 5 if that zero is sharp. The strongest peak of energy loss can lie far higher."], "values": {"unscreened_plasma_energy_of_free_electrons_eV": 4.12, "least_unscreened_plasma_energy_over_polarisations_eV": 3.94, "polarisation_of_plasmon_and_onset": "along c", "lowest_plasmon_eV": 1.36, "interband_onset_eV": null, "width_of_clear_window_above_plasmon_eV": 0.0, "reflectance_percent": {"450 nm": 34, "550 nm": 34, "633 nm": 34, "650 nm": 34}, "permittivity_at_633_nm": {"ε1": 7.2, "ε2": 8.7}, "interband_ε2": {"0.5 eV": 6.0, "0.75 eV": 2.4, "1 eV": 2.0, "1.25 eV": 3.3, "1.5 eV": 4.3, "2 eV": 8.4, "3 eV": 11, "5 eV": 7.7}, "colour_CIELAB": {"L*": 65, "a*": 0, "b*": 0, "C*": 0}, "sunlight_absorbed_by_an_opaque_piece_percent": 59, "daylight_through_a_10_nm_film_percent": 44, "width_of_hyperbolic_range_eV": 0.05, "absorption_of_a_small_sphere_in_water_um2_per_um3": {"400 to 700 nm": 11, "700 to 1350 nm": 11}, "mean_interband_ε2_from_800_to_2500_nm": 3.1}, "structure": {"cell": {"a": 4.056, "c": 11.672}, "sites": [["La", "2a", 0, 0, 0], ["Ir", "4d", 0, 0.5, 0.25], ["Si", "4e", 0, 0, 0.3529], ["N", "2b", 0, 0, 0.5]], "relaxed_in": "r²SCAN", "starting_structure": "a calculated one, made by putting other elements into a structure from the Materials Project or the Crystallography Open Database and relaxing it with the learned potential PET-OMat"}, "ground_state": {"method": "r²SCAN", "program": "dft", "energy_above_hull_meV_per_atom": 0, "magnetic_order": "none"}, "notes_on_the_results": {"notes": ["The free electrons' plasma energy is 4.12 eV (3.9 across c and 4.4 along c). The plasmon is given for light polarised along c, where the crystal conducts best. With the transitions between bands, the lowest plasmon lies at 1.36 eV, where that polarisation's ε₁ rises through zero and ε₂, with the free electrons' part, is 2.1. With such a loss a zero counts only if its width is under a fifth of its energy, and this one's width is 0.17 eV, which depends on the assumed damping. By axis, the lowest plasmons are: 1.03 eV across c and 1.36 eV along c.", "Up to 8 eV, the mean ε₂ of the transitions between bands has a local peak of 12 at 3.2 eV. For light polarised along c, the ε₂ of the transitions between bands is already over 1 at 0.3 eV, the lowest energy that is looked at, so no onset is given. It is over 1 at the plasmon, so no clear window, in which it would stay under 1, opens there.", "At 633 nm, by axis, ε is 7.0 + 11i across c and 7.6 + 4.5i along c. Depending on the polarisation, it reflects 38% across c and 26% along c, a contrast of 11 points by the unrounded values.", "Between 0.5 and 5 eV, a small sphere of it in water absorbs with its most prominent peak at 0.95 eV, where its cross-section for each volume is 20 μm² per μm³ and ε is −3.3 + 3.6i for the polarisation that absorbs most. By 5 eV that cross-section has risen further, to 40. The sphere's plasmon needs ε₁ near −3.5 and a small ε₂.", "From 1.20 eV to 1.25 eV the crystal is hyperbolic: ε₁ is negative for one polarisation and positive for another, and in both larger in size than ε₂. The loss matters least at 1.23 eV, where ε is 5.4 + 4.9i across c and −3.3 + 2.8i along c. Its lower end is set by the positive ε₁, and just beyond it ε is 4.6 + 4.7i across c. Its upper end is set by the negative ε₁, and just beyond it ε is −2.5 + 2.7i along c."]}, "run_times": {"this_property": ["r²SCAN single point with independent-particle optics (6 atoms, 800 k-points, 52 empty bands): 8.6 min on 4 vCPUs (AMD EPYC)."]}}